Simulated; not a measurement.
{"formula": "Zr4RuCu", "space_group": "Cmmm", "property": "orbital make-up of the electronic states", "method": {"name": "r²SCAN, with Löwdin's projections of the states", "program": "our DFT code", "known_error": "In our tests on 61 crystals, our DFT code and VASP agreed within 0.05 eV on a centre and 1 point on a share nine times in ten, but another choice of orbitals often changes a share by 10 to 60% of itself, and typically moves a centre by 0.1 eV, or by 0.3 for an early metal's d and 0.7 for a metal's p."}, "notes": ["Our DFT code projects the states on free atoms' orbitals, made orthogonal by Löwdin's method, and our own script averages over energy, so counts and shares are approximate.", "A shell's centre is the mean energy of the middle 80% of its filled states, over all its element's atoms, and its marks are the means around their 10% and 90% points. Its count includes its share of the bonds, so a formally empty shell has one too.", "Energies are from the Fermi level, and states are counted down to −12 eV, or −17 for Zr 4d. A shell may have gaps between its marks, so its centre is a mean and needn't be a level. Weight in a distant band can pull a mark far out, and the centre too.", "Densities of states are of both spins, and are converged to about 5%, except beside narrow peaks and in dips. Those at the Fermi level are averaged over about 0.1 eV, so beside a steep edge they take in its tail.", "The rest of the states lies in shells that aren't named, such as most elements' outer s, or in no orbital, as between the atoms. Most metals' empty p shells aren't projected on, so their neighbours' counts and shares take in part of that weight."], "values": {"filled_shells": {"Zr 4d": {"electrons_per_atom": 3.1, "centre_eV": -1.68, "lower_mark_eV": -3.7, "upper_mark_eV": -0.4}, "Ru 4d": {"electrons_per_atom": 7.4, "centre_eV": -2.47, "lower_mark_eV": -3.6, "upper_mark_eV": -1.1}, "Cu 3d": {"electrons_per_atom": 9.7, "centre_eV": -3.43, "lower_mark_eV": -3.9, "upper_mark_eV": -2.3}}, "states_at_the_fermi_level_per_eV_per_atom": 0.57, "mean_states_per_eV_per_atom_in_ranges_from_the_fermi_level": {"−1.5 to 0 eV": 1.03, "−0.3 to 0 eV": 0.71, "0 to 0.3 eV": 0.53, "0 to 1.5 eV": 0.78}, "shares_at_the_fermi_level_percent": {"Zr 4d": 66, "Ru 4d": 12, "Cu 3d": 2, "the rest": 20}, "states_at_the_fermi_level_per_eV_per_atom_of_its_element": {"Zr 4d": 0.57, "Ru 4d": 0.41, "Cu 3d": 0.076}}, "structure": {"cell": {"a": 4.634, "b": 10.764, "c": 4.612}, "sites": [["Zr", "4i", 0, 0.3469, 0], ["Zr", "4j", 0, 0.1517, 0.5], ["Ru", "2a", 0, 0, 0], ["Cu", "2c", 0.5, 0, 0.5]], "relaxed_in": "r²SCAN", "starting_structure": "a calculated one from the Open Quantum Materials Database"}, "ground_state": {"method": "r²SCAN", "program": "our DFT code", "energy_above_hull_meV_per_atom": 23, "magnetic_order": "none"}, "notes_on_the_results": {"notes": ["Within 1.5 eV of the Fermi level the density of states, per eV and atom and averaged over about 0.1 eV, is highest (1.72) at −0.60 eV. It stays above half of that from −0.97 to −0.28 eV. Within 1.5 eV of the Fermi level it is lowest (0.38) at +0.35 eV."]}, "run_times": {"this_property": ["Our DFT code, r²SCAN single point with density of states (6 atoms, 8×8×8 k-mesh, 3,584-point k-mesh for the density of states): 20 s on 16 vCPUs (AMD EPYC)."]}}